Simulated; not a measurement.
{"formula": "Ba3Pt2O7", "space_group": "Cc", "property": "relaxed structure and formation energy", "method": {"name": "r²SCAN", "program": "our DFT code", "known_error": "On oxides and halides in our tests, it missed measured formation enthalpies by 0.07 eV per atom and volumes by 1% on average. Its competing phases and elements may have used any of our builds. Put on one zero, their energies agreed within 0.13 meV per atom in nine of ten, but about one magnetic run in fifty ended in another state."}, "notes": ["A learned potential took the relaxation's first steps, and DFT finished it. No distortion of lower symmetry was looked for, except any that an order of spins or orbitals brings, so the crystal may be unstable against one.", "The values with spin–orbit coupling rest on a further run, with no atom moved and the spins started along c. All the others leave it out. In our tests on six compounds, our DFT code and VASP differed by 0.01 eV per atom on average in the coupling's effect on the formation energy.", "The hull is built from a list of measured and predicted phases of these elements, in the same method. Most of those were relaxed by a learned potential and then loosely by DFT, which in a few left the potential's cell as it was.", "In our tests the cohesive energies of 22 transition metals missed by 0.4 eV per atom on average, and a compound carries its elements' errors in proportion.", "The states at the Fermi level are averaged over about 0.1 eV.", "A label such as Ba1 counts that element's sites, in the structure's order.", "The formation energy is relative to bcc Ba, fcc Pt and O₂ molecules.", "Our list of phases has no other structure of this formula, so none was compared.", "The relaxed crystal is itself among the listed phases, one from the Materials Project.", "Without a U, r²SCAN can turn an insulating oxide or halide with moments into a metal.", "The magnetic orders were compared without spin–orbit coupling, which is strong on Pt, and can change which is lowest.", "r²SCAN can give a metal moments that are too large, or that the real one lacks, and can choose the wrong order."], "caution": "Some of these results are doubtful; see the notes after them.", "structure": {"cell": {"a": 10.17, "b": 17.544, "c": 8.728, "beta": 90.67}, "sites": [["Ba", "4a", 0, 0.0033, 0], ["Ba", "4a", 0.0047, 0.3288, 1.0036], ["Ba", "4a", 0.1387, 0.4879, 0.7286], ["Ba", "4a", 0.1542, 0.1512, 0.2355], ["Ba", "4a", 0.162, 0.1674, 0.7481], ["Ba", "4a", 0.494, 0.1696, 0.9919], ["Pt", "4a", 0.2704, 0.333, 0.2457], ["Pt", "4a", 0.3359, 0.0137, 0.8549], ["Pt", "4a", 0.3331, 0.3326, 0.5843], ["Pt", "4a", 0.3371, 0.3365, 0.9067], ["O", "4a", 0.001, 0.1682, 0.9744], ["O", "4a", 0.0075, 0.4813, 0.4702], ["O", "4a", 0.0089, 0.1567, 0.5145], ["O", "4a", 0.1541, 0.0064, 0.7557], ["O", "4a", 0.1751, 0.3299, 0.7462], ["O", "4a", 0.2623, 0.0903, 0.9848], ["O", "4a", 0.2635, 0.4039, 0.4236], ["O", "4a", 0.2623, 0.4068, 0.0659], ["O", "4a", 0.2664, 0.2586, 0.4255], ["O", "4a", 0.2737, 0.2625, 0.0656], ["O", "4a", 0.3849, 0.0876, 0.3037], ["O", "4a", 0.3948, 0.4109, 0.7429], ["O", "4a", 0.3984, 0.0937, 0.7262], ["O", "4a", 0.4073, 0.2626, 0.7486]], "relaxed_in": "r²SCAN", "before_relaxation": {"source": "a calculated one from the Materials Project", "space_group": "Cc", "cell": {"a": 10.264, "b": 17.724, "c": 8.858, "beta": 90.46}, "sites": [["Ba", "4a", 0, 0.0032, 0], ["Ba", "4a", 0.0039, 0.3326, 0.9998], ["Ba", "4a", 0.1372, 0.4899, 0.7304], ["Ba", "4a", 0.1537, 0.1534, 0.2306], ["Ba", "4a", 0.1663, 0.1664, 0.7472], ["Ba", "4a", 0.4902, 0.166, 0.9976], ["Pt", "4a", 0.2714, 0.3331, 0.2433], ["Pt", "4a", 0.3342, 0.008, 0.8568], ["Pt", "4a", 0.3336, 0.3331, 0.5815], ["Pt", "4a", 0.34, 0.3366, 0.9039], ["O", "4a", 0.0019, 0.1672, 0.9694], ["O", "4a", 0.0022, 0.4921, 0.4754], ["O", "4a", 0.0132, 0.1559, 0.5104], ["O", "4a", 0.1568, 0.0016, 0.7577], ["O", "4a", 0.1778, 0.3298, 0.7465], ["O", "4a", 0.2586, 0.0896, 0.9803], ["O", "4a", 0.2607, 0.4041, 0.4214], ["O", "4a", 0.2641, 0.4064, 0.0645], ["O", "4a", 0.2682, 0.2591, 0.422], ["O", "4a", 0.2771, 0.2629, 0.0638], ["O", "4a", 0.3894, 0.0903, 0.2818], ["O", "4a", 0.3951, 0.4115, 0.7395], ["O", "4a", 0.4076, 0.0951, 0.7445], ["O", "4a", 0.4094, 0.2631, 0.7441]]}}, "values": {"formation_energy_eV_per_atom": -1.85, "energy_above_hull_meV_per_atom": 85, "cohesive_energy_eV_per_atom": 4.96, "band_gap_eV": 0.0, "states_at_fermi_level_per_eV_per_atom": 0.23, "unenhanced_sommerfeld_coefficient_mJ_per_K2_per_mol_of_atoms": 0.54, "density_g_per_cm3": 7.8, "volume_Å3_per_atom": 16.22, "magnetic_order": "ferromagnetic", "kind_of_order_is_decided_in_this_method": false, "net_moment_μB_per_formula_unit": 1.0, "formation_energy_with_spin_orbit_eV_per_atom": -1.866, "band_gap_with_spin_orbit_eV": 0.0, "states_at_fermi_level_with_spin_orbit_per_eV_per_atom": 0.24, "dimensions_of_bonding": 3, "is_polar": true, "nearest_neighbours_Å": {"Pt–O": 1.9, "Ba–O": 2.56}, "neighbours": {"Ba1": "9 O at 2.66 to 3.08 Å", "Ba2": "8 O at 2.57 to 3.02 Å [1 more O at 3.34 Å]", "Ba3": "10 O at 2.57 to 3.49 Å and 2 Pt at 3.31 and 3.42 Å", "Ba4": "9 O at 2.66 to 2.93 Å", "Ba5": "9 O (7 at 2.56 to 3.00 and 2 at 3.42 Å) and 1 Pt at 3.35 Å", "Ba6": "10 O at 2.66 to 3.28 Å", "Pt1": "4 O at 1.99 to 2.04 Å [PtO₄ square, angles 78 to 102°]", "Pt2": "5 O at 1.90 to 2.04 Å [distorted PtO₅ square pyramid]", "Pt3 and Pt4": "6 O at 1.97 to 2.15 Å [PtO₆ octahedron, angles 78 to 102°]", "O1, O3, O4 and O13": "1 Pt at 1.91 to 2.04 Å and 4 Ba at 2.56 to 3.07 Å", "O2": "1 Pt at 2.01 Å and 3 Ba (1 at 2.57, 1 at 2.61 and 1 at 2.66 Å)", "O5, O12 and O14": "2 Pt at 2.03 to 2.15 Å (82 to 88° apart) and 4 Ba at 2.80 to 3.00 Å", "O6": "1 Pt at 1.92 Å and 4 Ba (3 at 2.66 to 2.74 and 1 at 3.08 Å)", "O7 and O9": "2 Pt at 1.99 to 2.04 Å (96 to 98° apart) and 4 Ba at 2.75 to 3.42 Å", "O8": "2 Pt at 2.01 and 2.03 Å (98° apart) and 4 Ba (1 at 2.66, 2 at 3.00 to 3.01 and 1 at 3.49 Å)", "O10": "2 Pt at 2.00 and 2.01 Å (99° apart) and 3 Ba (1 at 2.74, 1 at 2.85 and 1 at 3.02 Å)", "O11": "1 Pt at 1.90 Å and 4 Ba (2 at 2.57 to 2.66 and 2 at 2.98 to 3.28 Å)"}, "shortest_distances_of_other_pairs_Å": {"Pt–Pt": 2.81, "Ba–Ba": 3.65}, "lowest_mixture_of_other_formulas": [{"formula": "BaPtO3", "space_group": "P6_3cm", "share_of_atoms": 0.556, "formation_energy_eV_per_atom": -1.738, "structure_is_by_analogy": true}, {"formula": "Ba5Pt2O9", "space_group": "P321", "share_of_atoms": 0.444, "formation_energy_eV_per_atom": -2.183, "structure_is_from": "the Materials Project"}], "energy_above_that_mixture_meV_per_atom": 85}, "measured": ["Measured on Ba3Pt2O7 (hexagonal, P-62c): density 7.99 g/cm³."], "notes_on_the_results": {"notes": ["Through its 8 to 10 O, each Ba shares faces with 4 to 7 Ba and 2 to 3 Pt, edges with 1 to 4 Ba and 0 to 2 Pt, and corners with 4 to 5 Ba and 3 to 5 Pt. Through its 4 O, Pt1 shares edges with 4 Ba and 2 Pt, and corners with 8 Ba. Through its 5 O, Pt2 shares faces with 3 Ba, edges with 2 Ba, and corners with 6 Ba. Through their 6 O, Pt3 and Pt4 each share faces with 6 Ba and 1 Pt, an edge with 1 Pt, and corners with 6 Ba.", "The magnetic order is undecided, since the lowest states are too close to rank with confidence.", "Any gap is under 0.05 eV. Its Fermi level lies about 0.5 eV below a gap of about 0.5 eV, with 4 holes between them for every 48 atoms."]}, "run_times": {"relaxation_and_ground_state": ["The learned potential PET-MAD, first guess at the structure, which DFT may not use (48 atoms): 20 s on 4 vCPUs (Intel Xeon).", "Our DFT code, r²SCAN single point, 5 runs (spin-polarised): from 24 s (48 atoms, 12 k-points) to 4.4 min (48 atoms, 120 k-points) on 16 vCPUs, summing to 9.7 min.", "Our DFT code, r²SCAN single point, 5 runs (48 atoms, 40 k-points, light settings): from 60 s to 4.3 min (spin-polarised) on 4 vCPUs, summing to 14 min.", "Our DFT code, r²SCAN single point, 7 runs (spin-polarised): from 4 s (48 atoms, 40 k-points, light settings) to 10 s (96 atoms, 64 k-points) on one H100 GPU, summing to 46 s.", "Our DFT code, r²SCAN relaxation (48 atoms, 60 k-points, spin-polarised, 10 steps): 4.6 min on 16 vCPUs (AMD EPYC).", "Our DFT code, r²SCAN single point with band energies (48 atoms, 128 k-points, bands at 105 k-points, spin-polarised): 13 s on one H100 GPU.", "Our DFT code, r²SCAN single point with band energies (48 atoms, 128 k-points, bands at 40 k-points, spin-polarised): 12 min on 16 vCPUs (Intel Xeon).", "Our DFT code, r²SCAN single point with density of states (48 atoms, 36 k-points, 288-point k-mesh for the density of states, spin-polarised): 9.4 min on 16 vCPUs (AMD EPYC).", "Our DFT code, r²SCAN+SOC single point with density of states (48 atoms, 36 k-points, 288-point k-mesh for the density of states): 77 min on 16 vCPUs (AMD EPYC).", "Together these used 31 vCPU-hours and 58 s of an H100."]}}